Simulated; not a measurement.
{"formula": "Mn7CrO16", "space_group": "P2/m", "property": "relaxed structure and formation energy", "method": {"name": "r²SCAN+U (U = 1.7 eV on Mn and 1 eV on Cr)", "program": "dft", "known_error": "On oxides and halides with a U in our tests, it missed measured formation enthalpies by 0.03 eV per atom and volumes by 1% on average. Its competing phases and elements may have used any of our builds. Put on one zero, their energies agreed within 0.13 meV per atom in nine of ten, but about one magnetic run in fifty ended in another state."}, "notes": ["A learned potential took the relaxation's first steps, and DFT finished it. No distortion of lower symmetry was looked for, except any that an order of spins or orbitals brings, so the crystal may be unstable against one.", "The hull is built from a list of measured and predicted phases of these elements, in the same method. Most of those were relaxed by a learned potential and then loosely by DFT, which in a few left the potential's cell as it was.", "The energies of the metals with a U, and of O₂, F₂ and Cl₂, each have a shift that is fitted to measured formation enthalpies.", "A label such as Mn1 counts that element's sites, in the structure's order.", "The formation energy is relative to Mn's fitted energy, Cr's fitted energy and O₂'s fitted energy.", "In our tests on oxides, the gap in r²SCAN with a U missed measured ones by 0.5 eV on average, and was about as often too wide as too narrow.", "r²SCAN+U can choose the wrong magnetic order, or give one to a crystal that really has none."], "caution": "Some of these results are doubtful; see the notes after them.", "values": {"formation_energy_eV_per_atom": -1.773, "energy_above_hull_meV_per_atom": 93, "band_gap_eV": 0.71, "density_g_per_cm3": 4.35, "volume_Å3_per_atom": 11.01, "magnetic_order": "ferromagnetic", "kind_of_order_is_decided_in_this_method": true, "net_moment_μB_per_formula_unit": 23.0, "dimensions_of_bonding": 3, "is_polar": false, "nearest_neighbours_Å": {"Mn–O": 1.9, "Cr–O": 1.92}, "neighbours": {"Mn1, Mn2, Mn3 and Mn4": "6 O at 1.90 to 1.91 Å [MnO₆ octahedron, angles 82 to 98°]", "Cr": "6 O at 1.92 Å [CrO₆ octahedron, angles 82 to 98°]", "O1, O2, O3 and O6": "3 Mn at 1.91 Å", "O4 and O5": "2 Mn at 1.90 Å and 1 Cr at 1.92 Å"}, "shortest_distances_of_other_pairs_Å": {"Mn–Mn": 2.85, "Mn–Cr": 2.86}, "lowest_mixture_of_other_formulas": [{"formula": "MnO2", "space_group": "P4_2/mnm", "share_of_atoms": 0.875, "formation_energy_eV_per_atom": -1.836, "structure_is_from": "the Materials Project"}, {"formula": "CrO2", "space_group": "P4_2/mnm", "share_of_atoms": 0.125, "formation_energy_eV_per_atom": -2.077, "structure_is_from": "the Materials Project"}], "energy_above_that_mixture_meV_per_atom": 93}, "structure": {"cell": {"a": 5.719, "b": 5.713, "c": 8.088, "beta": 90.11}, "sites": [["Mn", "1a", 0, 0, 0], ["Mn", "1d", 0.5, 0, 0], ["Mn", "1f", 0, 0.5, 0.5], ["Mn", "4o", 0.2496, 0.2496, 0.7507], ["Cr", "1h", 0.5, 0.5, 0.5], ["O", "2m", 0.0283, 0, 0.765], ["O", "2m", 0.47, 0, 0.7651], ["O", "2n", 0.0289, 0.5, 0.7353], ["O", "2n", 0.4683, 0.5, 0.7365], ["O", "4o", 0.2488, 0.2794, 0.5161], ["O", "4o", 0.2499, 0.2207, 0.9859]], "relaxed_in": "r²SCAN+U (U = 1.7 eV on Mn and 1 eV on Cr)", "before_relaxation": {"source": "a calculated one from the Materials Project", "space_group": "P2/m", "cell": {"a": 5.825, "b": 5.823, "c": 8.239, "beta": 90.11}, "sites": [["Mn", "1a", 0, 0, 0], ["Mn", "1d", 0.5, 0, 0], ["Mn", "1f", 0, 0.5, 0.5], ["Mn", "4o", 0.25, 0.2496, 0.7504], ["Cr", "1h", 0.5, 0.5, 0.5], ["O", "2m", 0.029, 0, 0.765], ["O", "2m", 0.4703, 0, 0.765], ["O", "2n", 0.0296, 0.5, 0.7351], ["O", "2n", 0.4686, 0.5, 0.7364], ["O", "4o", 0.2492, 0.2798, 0.5157], ["O", "4o", 0.25, 0.2205, 0.9856]]}}, "notes_on_the_results": {"notes": ["Through their 6 O, Mn1 and Mn2 each share edges with 6 Mn. Through its 6 O, Mn3 shares edges with 4 Mn and 2 Cr. Through its 6 O, Mn4 shares edges with 5 Mn and 1 Cr. Through its 6 O, Cr shares edges with 6 Mn.", "No other structure of this formula was found to lie lower.", "Occupations of the d shells' natural orbitals, out of 1 for each spin, with U = 1 eV on Cr and 1.7 eV on Mn: Mn1, majority 0.99 × 3, 0.52, 0.51 and minority 0.32 × 2, 0.13, 0.10 × 2; Mn2, majority 0.99 × 3, 0.52, 0.51 and minority 0.32 × 2, 0.13, 0.10 × 2; Mn3, majority 0.99 × 3, 0.52 × 2 and minority 0.32 × 2, 0.13, 0.10 × 2; Mn4, majority 0.99 × 3, 0.52, 0.51 and minority 0.32 × 2, 0.13, 0.10 × 2. Other sites are left out.", "The electrons with a U may settle in several states, and this is the lowest that a search found in this cell.", "Whether the band gap is direct is left open, since the calculated cell is nearly 2 copies of a smaller one, whose bands it folds together."]}, "run_times": {"relaxation_and_ground_state": ["The learned potential PET-OMat, first guess at the structure, which DFT may not use (24 atoms): 10 s on 4 vCPUs (Intel Xeon).", "r²SCAN+U single point, 5 runs (24 atoms): from 16 s (24 k-points, spin-polarised, light settings) to 30 s (36 k-points, spin-polarised) on 4 vCPUs (AMD EPYC), summing to 1.8 min.", "r²SCAN+U single point, 30 runs (spin-polarised): from 10 s (24 atoms, 72 k-points, light settings) to 86 s (48 atoms, 80 k-points) on 16 vCPUs (AMD EPYC), summing to 9.6 min.", "r²SCAN+U search for the lowest filling of the orbitals, 2 runs (24 atoms, spin-polarised, light settings): 19 s (12 k-points) and 1.8 min (8 k-points) on 4 vCPUs (AMD EPYC).", "r²SCAN+U relaxation, 5 runs (spin-polarised): from 18 s (24 atoms, 36 k-points, 5 steps) to 39 s (24 atoms, 72 k-points, 5 steps) on 16 vCPUs (AMD EPYC), summing to 2.5 min.", "r²SCAN+U single point with band energies, 3 runs (24 atoms, 160 k-points, spin-polarised): from 23 s (bands at 9 k-points) to 56 s (bands at 163 k-points) on 16 vCPUs (AMD EPYC), summing to 1.8 min.", "Together these used 4.0 vCPU-hours."]}}